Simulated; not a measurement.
{"material": "amorphous SiO₂/largely crystalline HfO₂ with an oxide layer of 75% Sn and 25% Ag", "family": "dipole layers between amorphous silica and largely crystalline hafnia", "design": {"dopant": "Sn", "codopant": "Ag", "share": 25}, "added_cations_1e14_per_cm2": {"Ag": 1.81, "Sn": 5.44}, "method": "Learned potentials made this structure. NEP89 quenched the two films, and PET-MAD relaxed them, and then, with every mass set to 25 u, melted the middle of the stack at 5000 K, held it at 3200 K for 4.5 ps, cooled it to 1400 K in 9 ps and then to 100 K, and relaxed it. r²SCAN at 500 eV (PAW, Γ point, dipole correction) then relaxed it for up to 12 steps, towards 0.12 eV/Å. Atoms tagged 0 stayed where the potentials put them, and those tagged 2 moved as one body. The undoped stacks' and crystalline oxides' values were calculated beforehand in the DFT code, with the same PAW files. A threshold shift is the vacuum step of a blank, which is the same stack with a layer of HfO₂, less this stack's.", "check_against_measurements": "This method missed its check: for six elements, differences between mean shifts were 0.32 V off, where 0.25 was allowed and predicting no change gives 0.44. That supports a large change's direction, and not its size. The other quantities are unchecked. No measured shift was compared for Ag. No measured shift was compared for Sn.", "limits": "There is no silicon channel, gate metal or fixed charge, and the layer was put at the interface by hand. The potentials have no explicit long-range electrostatics. PET-MAD's energies favour large dipoles more than r²SCAN's do, so it probably exaggerates differences between layers. The slab's free faces can set its gap. The melt's height is fixed by an assumed volume for each oxide, which the added thickness mostly repeats.", "note": "This is one small glass. Its step scatters from glass to glass by 0.6 to 1.2 V, depending on the layer, so only the mean of many is a prediction. A state's shares are as the DFT code divides it among the atoms, and another division would give other shares.", "zero_of_the_shifts": "The blank only adds HfO₂ to HfO₂, which should shift nothing, yet its vacuum step lies 0.26 ± 0.05 V from that of the stack with no layer, for an unknown cause. So the zero of these shifts is unsure by about that much, and those from the blank were mostly more negative than the measured ones. This layer's mean shift is negative from the blank and positive from the stack with no layer, so the calculation doesn't show which way it moves a threshold.", "threshold_shift_of_all_cells_V": {"mean": -0.268, "standard_error": 0.071, "cells": 116, "mean_from_the_stack_with_no_layer": 0.018}, "r2SCAN": {"vacuum_step_hafnia_less_silica_eV": -1.189, "slab_gap_eV": 1.318, "highest_filled_state_shares": {"O": 0.53, "Si": 0.01, "Hf": 0.02, "Sn": 0.38, "Ag": 0.05}, "lowest_empty_state_shares": {"O": 0.57, "Si": 0.0, "Hf": 0.02, "Sn": 0.02, "Ag": 0.39}, "threshold_shift_V": 0.393, "largest_force_left_eV_per_angstrom": 0.136, "dopants": {"Ag": {"effective_coordination_number": 3.7, "oxygen_bond_angstrom": 2.243, "share_of_its_oxygens_on_Si": 0.0, "share_of_its_oxygens_on_Hf": 0.71}, "Sn": {"effective_coordination_number": 4.26, "oxygen_bond_angstrom": 2.005, "share_of_its_oxygens_on_Si": 0.38, "share_of_its_oxygens_on_Hf": 0.52}}, "Si_O_Si_bridges": 44, "oxygens_on_one_Si": 9, "O_O_bonds": 0}, "structure_from_the_learned_potentials": {"cell_angstrom": [10.5, 10.5, 29.0], "elements": "O Si O O Si O O O Si O O O Si Si O O Si O O Si Si Si O O O O O O O Si Si O O Si O Si Si O Si O O O O O O O Si O O Si O Si O Si O Si O O O Si O O O Si O O Si Si O O O O O O Hf O O Hf O Hf O Hf O O Hf O O O O O O Hf O O Hf Hf O O Hf O Hf O O O O O O Hf Hf Hf O Hf O Hf Hf O Hf O O O O Hf O O O Hf Hf O O Hf O O O Hf O O Hf O O O Hf O O O O O Sn Sn O O Sn O O Ag O O O O O Sn O O Sn Sn Ag", "tags": "111010011110011110000000011011011100110100001000111110100110100100001011222122221211212122112121111122112111112221121122112212211222121112221221111111111111111111111", "positions_angstrom": [[0.43, 8.235, 12.34], [9.579, 9.083, 12.026], [5.937, 6.109, 9.139], [5.727, 4.44, 7.298], [4.318, 8.073, 11.691], [9.86, 3.636, 5.899], [4.069, 10.345, 7.637], [7.458, 7.687, 10.277], [2.124, 1.585, 10.945], [6.845, 3.753, 9.595], [5.7, 7.442, 12.275], [3.89, 1.062, 5.295], [5.192, 7.603, 6.083], [7.199, 2.159, 9.72], [0.866, 4.639, 9.71], [3.25, 5.718, 9.062], [1.638, 5.968, 9.194], [2.062, 2.992, 5.647], [9.553, 6.292, 6.057], [6.739, 4.906, 8.456], [4.602, 10.347, 6.092], [10.162, 10.208, 6.524], [0.714, 2.523, 7.835], [4.682, 3.587, 5.21], [3.867, 2.398, 7.553], [7.538, 5.666, 12.119], [2.801, 9.654, 14.386], [0.279, 1.008, 5.727], [9.966, 3.37, 11.608], [8.434, 8.578, 9.357], [3.622, 2.554, 5.934], [1.414, 7.151, 10.272], [7.369, 1.883, 11.33], [7.274, 7.222, 11.836], [6.201, 0.14, 6.259], [4.479, 6.776, 8.926], [1.436, 7.028, 11.924], [0.676, 1.337, 10.207], [4.22, 1.172, 8.579], [3.276, 1.197, 9.866], [7.399, 4.626, 5.322], [4.439, 8.884, 5.385], [8.222, 4.952, 7.77], [5.248, 6.187, 5.288], [5.838, 1.405, 9.103], [1.017, 6.368, 7.764], [5.783, 4.693, 5.706], [9.318, 7.638, 8.392], [1.254, 6.663, 14.269], [0.56, 5.385, 15.071], [4.292, 9.607, 12.153], [3.47, 0.043, 13.21], [9.689, 0.034, 12.686], [8.778, 4.847, 6.223], [8.299, 8.236, 12.615], [7.301, 9.563, 6.762], [8.658, 9.953, 5.983], [2.128, 3.141, 11.397], [9.506, 5.06, 14.846], [10.303, 7.266, 7.148], [8.741, 1.998, 9.103], [10.142, 0.188, 8.079], [4.367, 7.405, 7.453], [0.831, 4.133, 11.267], [7.586, 9.566, 8.365], [0.325, 8.695, 6.494], [10.347, 1.604, 8.846], [0.586, 2.57, 6.219], [1.012, 5.467, 12.157], [6.732, 8.081, 6.36], [9.371, 9.349, 10.422], [4.331, 7.918, 10.069], [8.815, 9.526, 21.775], [5.316, 6.803, 21.974], [1.816, 8.278, 23.36], [6.878, 8.15, 19.484], [3.558, 1.882, 23.784], [0.062, 0.441, 22.254], [5.309, 4.274, 21.778], [0.062, 5.69, 22.261], [8.78, 0.335, 18.123], [5.318, 8.277, 23.365], [2.916, 4.806, 17.926], [1.76, 7.463, 18.585], [7.064, 0.439, 22.261], [3.796, 8.3, 19.419], [7.061, 1.879, 23.789], [1.743, 2.684, 17.901], [0.066, 9.573, 23.727], [1.814, 6.803, 21.972], [7.084, 4.967, 16.5], [8.947, 4.289, 19.671], [1.812, 1.554, 21.968], [4.502, 1.17, 13.74], [8.81, 3.026, 23.365], [0.038, 1.482, 18.365], [3.561, 0.184, 20.164], [7.7, 2.797, 19.45], [6.993, 1.454, 18.247], [0.496, 8.533, 16.452], [1.81, 3.025, 23.361], [7.069, 9.573, 23.737], [8.654, 8.168, 17.789], [0.811, 5.746, 16.64], [3.565, 7.133, 23.784], [9.086, 2.229, 14.318], [3.503, 5.496, 20.17], [5.2, 4.293, 19.665], [8.41, 3.572, 15.591], [1.744, 9.265, 19.651], [0.062, 1.878, 23.785], [3.563, 5.69, 22.259], [8.814, 6.804, 21.973], [3.562, 1.475, 18.497], [1.813, 4.102, 19.635], [8.812, 1.556, 21.972], [10.418, 7.151, 17.837], [5.322, 5.898, 18.362], [3.568, 9.576, 23.736], [0.067, 7.131, 23.788], [0.225, 5.417, 20.128], [8.705, 9.359, 19.528], [5.321, 9.524, 21.779], [5.314, 1.552, 21.975], [9.361, 2.762, 17.18], [8.816, 8.277, 23.362], [7.063, 5.689, 22.262], [7.068, 5.296, 20.095], [3.597, 7.263, 16.257], [3.563, 0.44, 22.258], [7.053, 4.322, 23.739], [1.82, 9.524, 21.774], [2.29, 0.704, 12.275], [5.31, 3.027, 23.364], [7.052, 0.222, 20.107], [0.024, 0.223, 20.097], [5.368, 9.445, 19.724], [8.804, 4.276, 21.781], [7.067, 7.129, 23.79], [1.81, 4.274, 21.778], [7.22, 6.644, 17.949], [0.055, 4.321, 23.735], [3.558, 4.324, 23.736], [3.682, 1.929, 16.384], [10.386, 8.276, 19.675], [8.969, 5.633, 18.163], [9.04, 1.86, 12.459], [2.637, 3.686, 16.296], [1.801, 0.191, 18.227], [3.009, 7.318, 12.319], [5.257, 2.377, 15.12], [5.329, 2.748, 18.398], [0.056, 2.918, 19.753], [6.864, 9.709, 16.012], [6.803, 1.628, 16.176], [4.329, 4.218, 15.265], [3.423, 2.898, 19.963], [5.261, 0.183, 18.136], [6.688, 3.428, 14.102], [2.029, 8.137, 15.35], [6.479, 7.615, 16.338], [1.41, 3.994, 14.826], [6.023, 4.29, 12.305], [3.522, 6.708, 18.233], [5.42, 5.989, 15.686]]}, "structure_after_r2SCAN": {"cell_angstrom": [10.5, 10.5, 29.0], "elements": "O Si O O Si O O O Si O O O Si Si O O Si O O Si Si Si O O O O O O O Si Si O O Si O Si Si O Si O O O O O O O Si O O Si O Si O Si O Si O O O Si O O O Si O O Si Si O O O O O O Hf O O Hf O Hf O Hf O O Hf O O O O O O Hf O O Hf Hf O O Hf O Hf O O O O O O Hf Hf Hf O Hf O Hf Hf O Hf O O O O Hf O O O Hf Hf O O Hf O O O Hf O O Hf O O O Hf O O O O O Sn Sn O O Sn O O Ag O O O O O Sn O O Sn Sn Ag", "tags": "111010011110011110000000011011011100110100001000111110100110100100001011222122221211212122112121111122112111112221121122112212211222121112221221111111111111111111111", "positions_angstrom": [[0.478, 8.443, 12.238], [9.566, 9.187, 12.006], [5.936, 6.101, 9.154], [5.727, 4.44, 7.298], [4.321, 8.134, 11.664], [9.86, 3.636, 5.899], [4.069, 10.345, 7.637], [7.44, 7.752, 10.255], [2.109, 1.643, 10.909], [6.845, 3.757, 9.607], [5.709, 7.517, 12.275], [3.89, 1.062, 5.295], [5.192, 7.603, 6.083], [7.199, 2.15, 9.715], [0.838, 4.669, 9.678], [3.243, 5.734, 9.08], [1.63, 6.008, 9.215], [2.062, 2.992, 5.647], [9.553, 6.292, 6.057], [6.739, 4.906, 8.456], [4.602, 10.347, 6.092], [10.162, 10.208, 6.524], [0.714, 2.523, 7.835], [4.682, 3.587, 5.21], [3.867, 2.398, 7.553], [7.515, 5.719, 12.0], [2.918, 9.875, 14.363], [0.279, 1.008, 5.727], [9.941, 3.382, 11.566], [8.449, 8.608, 9.345], [3.622, 2.554, 5.934], [1.417, 7.16, 10.321], [7.349, 1.889, 11.328], [7.281, 7.292, 11.805], [6.201, 0.14, 6.259], [4.479, 6.776, 8.926], [1.407, 7.088, 12.01], [0.661, 1.352, 10.21], [4.22, 1.172, 8.579], [3.268, 1.228, 9.857], [7.399, 4.626, 5.322], [4.439, 8.884, 5.385], [8.222, 4.952, 7.77], [5.248, 6.187, 5.288], [5.834, 1.409, 9.102], [1.017, 6.368, 7.764], [5.783, 4.693, 5.706], [9.318, 7.638, 8.392], [1.178, 6.888, 13.929], [0.37, 5.641, 14.724], [4.305, 9.69, 12.071], [3.528, 0.182, 13.103], [9.568, 0.123, 12.732], [8.778, 4.847, 6.223], [8.342, 8.252, 12.596], [7.301, 9.563, 6.762], [8.658, 9.953, 5.983], [2.106, 3.197, 11.361], [9.316, 5.324, 14.53], [10.303, 7.266, 7.148], [8.735, 2.002, 9.093], [10.142, 0.188, 8.079], [4.367, 7.405, 7.453], [0.793, 4.172, 11.224], [7.586, 9.566, 8.365], [0.325, 8.695, 6.494], [10.347, 1.604, 8.846], [0.586, 2.57, 6.219], [0.918, 5.503, 12.119], [6.732, 8.081, 6.36], [9.332, 9.439, 10.41], [4.349, 7.935, 10.055], [8.703, 9.986, 21.382], [5.204, 7.263, 21.581], [1.705, 8.737, 22.967], [6.76, 8.635, 19.151], [3.446, 2.342, 23.391], [-0.049, 0.901, 21.861], [5.197, 4.734, 21.384], [-0.049, 6.15, 21.868], [8.665, 0.769, 17.771], [5.206, 8.736, 22.971], [2.67, 5.224, 17.576], [1.677, 8.006, 18.023], [6.952, 0.899, 21.868], [3.691, 8.697, 19.105], [6.95, 2.339, 23.396], [1.543, 3.088, 17.556], [-0.046, 10.032, 23.334], [1.702, 7.263, 21.579], [6.894, 5.447, 16.113], [8.774, 4.643, 19.217], [1.7, 2.013, 21.575], [4.582, 1.336, 13.533], [8.698, 3.486, 22.972], [-0.081, 1.843, 18.09], [3.437, 0.611, 19.752], [7.041, 3.45, 19.39], [6.904, 2.028, 17.978], [0.246, 8.85, 15.934], [1.698, 3.485, 22.968], [6.957, 10.033, 23.344], [8.483, 8.591, 17.4], [0.619, 6.124, 16.253], [3.453, 7.593, 23.391], [9.038, 2.483, 14.32], [3.342, 5.909, 19.792], [5.197, 4.584, 19.286], [8.123, 3.933, 15.336], [1.663, 9.673, 19.263], [-0.05, 2.338, 23.392], [3.452, 6.15, 21.866], [8.703, 7.263, 21.58], [3.452, 1.879, 18.09], [1.674, 4.496, 19.292], [8.701, 2.016, 21.578], [10.271, 7.558, 17.444], [5.189, 6.214, 18.032], [3.456, 10.035, 23.342], [-0.045, 7.59, 23.395], [0.078, 5.819, 19.665], [8.574, 9.78, 19.172], [5.209, 9.984, 21.386], [5.202, 2.012, 21.582], [8.716, 3.322, 17.338], [8.705, 8.737, 22.968], [6.951, 6.148, 21.869], [7.039, 5.906, 19.676], [3.436, 7.431, 15.945], [3.451, 0.899, 21.865], [6.941, 4.781, 23.345], [1.708, 9.984, 21.381], [2.274, 0.78, 12.248], [5.198, 3.487, 22.97], [6.949, 0.702, 19.716], [-0.074, 0.642, 19.722], [5.236, 9.914, 19.34], [8.692, 4.736, 21.387], [6.956, 7.589, 23.396], [1.698, 4.734, 21.385], [7.078, 7.045, 17.736], [-0.056, 4.781, 23.341], [3.447, 4.784, 23.342], [3.44, 2.265, 15.974], [10.276, 8.712, 19.249], [8.829, 6.058, 17.763], [8.975, 1.957, 12.482], [2.509, 4.079, 15.972], [1.661, 0.583, 17.84], [3.021, 7.4, 12.324], [5.116, 2.679, 14.875], [5.131, 3.205, 17.813], [-0.12, 3.29, 19.449], [7.086, 9.985, 15.894], [6.718, 2.086, 15.908], [4.224, 4.574, 14.983], [3.359, 3.305, 19.542], [5.184, 0.658, 17.764], [6.576, 3.698, 13.856], [1.908, 8.381, 15.077], [6.18, 7.98, 16.119], [1.21, 4.241, 14.561], [5.912, 4.492, 12.029], [3.396, 7.05, 17.994], [5.221, 6.362, 15.45]]}, "run_times": ["melt and quench of 2 cells with the learned potential PET-MAD, 64 runs (165 atoms): 2,189 to 5,012 s each on 4 vCPUs (AMD EPYC, Intel Xeon).", "r²SCAN relaxation, 127 runs (165 atoms): 136 to 1,533 s each on 16 vCPUs (AMD EPYC, Intel Xeon).", "HSE06 single point, 4 runs (165 atoms): 758 to 1,166 s each on 16 vCPUs (Intel Xeon)."]}